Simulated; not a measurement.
{"formula": "Sr6CaSn3N2", "space_group": "Cmmm", "property": "Bader charges", "method": {"name": "r²SCAN, with Bader's analysis of the density", "program": "our DFT code", "known_error": "In our tests on over 100 crystals, our DFT code's and VASP's mean charges of an element differed by 0.01 e in the median, and by about 0.3 e at most, in perchlorates, where our DFT code's match a calculation with all the electrons."}, "notes": ["Sites are numbered by element in the order of the structure's list, and are given only where an element's atoms differ by 0.05 e or more.", "A Bader charge is not an oxidation state: in a salt it's usually smaller, and in an alloy it also counts how the atoms share the space.", "Our own script averages the atoms' charges, and gives any maximum of the density on a bond between two like atoms of a non-metal or metalloid to those atoms.", "Electrons between the atoms, as in an electride, count as an atom's unless the density has a maximum there.", "The values leave out spin–orbit coupling."], "values": {"mean_charges_e": {"Sr": 1.32, "Ca": 1.36, "Sn": -1.75, "N": -2.03}, "charges_of_unlike_sites_e": {"Sn1": -2.46, "Sn2": -1.39}, "mean_basin_volumes_Å3": {"Sr": 21.1, "Ca": 15.6, "Sn": 52.4, "N": 21.2}}, "structure": {"cell": {"a": 5.169, "b": 25.008, "c": 5.281}, "sites": [["Sr", "4i", 0, 0.1974, 0], ["Sr", "4i", 0, 0.4054, 0], ["Sr", "4j", 0, 0.0937, 0.5], ["Ca", "2a", 0, 0, 0], ["Sn", "2c", 0.5, 0, 0.5], ["Sn", "4j", 0, 0.2894, 0.5], ["N", "4i", 0, 0.1, 0]], "relaxed_in": "r²SCAN", "starting_structure": "a calculated one from the Open Quantum Materials Database"}, "ground_state": {"method": "r²SCAN", "program": "our DFT code", "energy_above_hull_meV_per_atom": 8, "magnetic_order": "none"}, "run_times": {"this_property": ["Our DFT code, r²SCAN single point with Bader charges (12 atoms, 320 k-points): 11 s on 16 vCPUs (AMD EPYC)."]}}